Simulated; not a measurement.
{"formula": "Sc6NiPd5", "space_group": "Immm", "property": "electric field gradients and quadrupole couplings", "method": {"name": "r²SCAN", "program": "dft", "known_error": "In our tests on 74 crystals, 83 quadrupole couplings of various elements lay typically 10% from the measured ones, and within 25% four times in five, though small ones can be far off."}, "caution": "Some of these results are doubtful; see the notes after them.", "structure": {"cell": {"a": 4.626, "b": 6.552, "c": 13.864}, "sites": [["Sc", "4g", 0, 0.2433, 0], ["Sc", "8l", 0, 0.2535, 0.3366], ["Ni", "2b", 0, 0.5, 0.5], ["Pd", "2c", 0.5, 0.5, 0], ["Pd", "4i", 0, 0, 0.1679], ["Pd", "4j", 0.5, 0, 0.3323]], "relaxed_in": "r²SCAN", "starting_structure": "a calculated one from the Alexandria database"}, "values": {"sites": null}, "ground_state": {"method": "r²SCAN", "program": "dft", "energy_above_hull_meV_per_atom": 5, "magnetic_order": "none"}, "notes_on_the_results": {"notes": ["The gradients are for atoms at rest. Vzz is the tensor's principal value of largest size, in 10²¹ V/m², and η its asymmetry. C_Q is the size of eQVzz/h, for ⁴⁵Sc, which has spin 7/2 and Q = −220 mb (Stone, IAEA, INDC(NDS)-0833, 2021). A site's number counts its element's sites in the structure's order. None is given as a value, since a gradient at Sc didn't settle.", "The gradient at Sc1 didn't settle, since its Vzz of about −0.11 changes by 0.11 on a coarser mesh of k-points.", "The gradient at Sc2 didn't settle, since its Vzz of about −0.08 changes by 0.08 on a coarser mesh of k-points.", "Vzz at other sites: Ni +0.50, Pd1 +1.95 (with η = 0.81, so of unsure sign), Pd2 +0.96 (with η = 0.90, so of unsure sign), Pd3 −0.39. Vzz at Pd3 is unsure, since it changes much with the k-points.", "At another element's site that isn't called unsure, a coarser mesh of k-points may change the gradient by up to a quarter, or by 0.04 × 10²¹ V/m² where it is small."]}, "run_times": {"this_property": ["r²SCAN single point with electric field gradients, 2 runs (12 atoms): 12 s (432 k-points) and 22 s (960 k-points) on 16 vCPUs (AMD EPYC)."]}}